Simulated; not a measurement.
{"fragment": "Al(CH3)2ClF", "formula": "AlC2H6ClF", "face": "D0₂₃-ZrAl₃(110)", "about": "Part of a network of reactions for the thermal atomic layer deposition of ZrAl3 on itself. The slab was cut from the crystal at rev-vdW-DF2's lattice (a = 4.007, c = 17.296 Å), and is 8.6 Å thick, with its lowest 57% of atoms held and Al outermost. In rev-vdW-DF2 it had the lowest surface energy of 26 endings of 5 low-index faces that aren't polar, each in its smallest cell, at chemical potentials midway between those of the film's equilibria with its two neighbouring solids. In rev-vdW-DF2's tests of this slab with Cl, CO and an adatom, a finer k-mesh than the energies' moved an energy of adsorption by up to 0.03 eV (1.9%), a wider cell (where the site was the same) by 0.01 eV (0.7%), and more held layers by 0.05 eV (3.6%), where the percentages are of those energies' mean size. The film is taken to be this form of the crystal, though it may grow in another, or be amorphous.", "method": "Plane-wave PAW DFT. rev-vdW-DF2 made the structures and vibrations, from starts that learned potentials proposed, and r²SCAN+rVV10, optB88-vdW and RPBE are single points on those structures. optB88-vdW is close kin to rev-vdW-DF2, so their agreement shows little, and RPBE has no dispersion, so it binds large fragments too weakly. A star marks what is adsorbed. Each fragment is alone in its cell on a clean face, where a film that grows is crowded and rough. Energies are electronic, with no zero-point energy unless they say so. The slab is Al66Zr18, with its lowest 48 atoms held, in a cell of 1.47 nm² by 27.5 Å, with a dipole correction. Its k-mesh is 2×2 shifted for structures and 3×3 shifted for energies, which are extrapolated from a Gaussian smearing of 0.2 eV. Each energy had a search for lower electronic states. rev-vdW-DF2's also tested for a magnet, and the other methods have spin only where it found one. Free molecules and solids were relaxed in rev-vdW-DF2 too, in cells and meshes of their own, and each method has one cutoff for them and the slab. Atoms count as bonded within 1.22 times the sum of their covalent radii plus 0.1 Å, and hollows of different stacking aren't told apart. Wavenumbers are with the slab held still, so by the reduced mass the stretch of a bond to one of its atoms is too low, by up to about half where that atom is much the lighter.", "search": "The learned potential PET-MAD relaxed 112 starts, which were made by docking it at random sites. It then tried 96 changes to the lowest. Another learned potential relaxed 144 more starts. DFT relaxed 5 of the proposed structures.", "known_errors": ["Against 9 binding energies of H, O and small molecules on Ru, Rh and Ir, derived from measurements, the mean absolute error was 0.33 eV (29% of the mean size) in rev-vdW-DF2, 0.49 (43%) in r²SCAN+rVV10, 0.33 (29%) in optB88-vdW and 0.29 (25%) in RPBE. In rev-vdW-DF2, all of them were too strong. RPBE's error is mostly that of NH₃ and two alkanes, which it binds too weakly or not at all. In rev-vdW-DF2, 7 differences between them of over 0.2 eV (0.61 on average) were 25% off, and 100% had the right sign. So rev-vdW-DF2 missed our pass mark (0.2 eV and 25%, with differences under 50% off and 85% right in sign). Trends between faces are barely tested. No measured case had a halogen, a precursor or a large ligand, or was on Mo or a compound.", "In all 26 whole reactions that were checked against tabulated enthalpies (of metal halides, carbonyls and RuO₄), all four methods put the way from the gaseous precursor to the film too far uphill, by a mean 1.6 to 1.9 eV a molecule (47% to 57% of the mean size). Their spread doesn't show this error, and how it's shared among the steps is unknown.", "A random 75 early fragments were searched again, about three times as hard and from another seed. In rev-vdW-DF2 that found a state over 0.1 eV lower (3% of a mean formation energy) in 6 of them, by at most 0.8 eV. The larger ones among them had had about 50 to 65 starts on PET-MAD, where later ones have 112."], "first_starts_that_became_something_else_on_PET-MAD": {"Al(CH3)ClF* + CH3*": 17, "Al(CH3)2F* + Cl*": 15, "Al(CH3)Cl* + CH3* + F*": 1}, "formation_energy_eV": {"reaction": "Al(solid) + 2 CH4(g) + HCl(g) + HF(g) → Al(CH3)2ClF* + 2 H2(g)", "rev-vdW-DF2": -3.31, "r²SCAN+rVV10": -3.47, "optB88-vdW": -3.75, "RPBE": -2.31, "range": "1.44 eV, 45% of their mean size (0.44 eV without RPBE)", "signs": "agree"}, "in_rev-vdW-DF2": {"bonded": "Cl to 1 Al; F to 1 Al", "bonds_to_the_slab_Å": {"Cl10–Al(s)": [2.39], "F11–Al(s)": [1.85]}, "own_bonds_Å": {"Al1–C2": 1.96, "Al1–C6": 1.95, "Al1–Cl10": 2.31, "Al1–F11": 1.82}, "bader_charge_e": -0.98, "bader_charges_e": {"Al1": 2.35, "C2": -0.72, "C6": -0.72, "Cl10": -0.88, "F11": -0.96}, "work_function_eV": {"clean": 4.21, "with_it": 4.34}, "largest_move_of_a_slab_atom_Å": 0.15, "poses_and_their_eV_above_it_on_the_structures_mesh": [["Cl to 1 Al; F to 1 Al", 0.0], ["Cl to 1 Al; F to 1 Al", 0.07]], "structure_Å": "Al1 0.00 0.00 3.32; C2 -1.34 1.41 3.16; H3 -2.37 1.01 3.23; H4 -1.26 1.92 2.18; H5 -1.23 2.18 3.94; C6 0.42 -1.05 4.91; H7 1.18 -1.82 4.71; H8 -0.48 -1.57 5.30; H9 0.80 -0.42 5.73; Cl10 2.00 0.81 2.49; F11 -0.25 -1.16 1.94; Al(s) 1.86 0.93 0.10; Al(s) -0.27 -1.22 0.10"}, "run_times": ["a search for a fragment's poses with the learned potential PET-MAD (95 atoms): 732 s on 16 vCPUs (Intel Xeon).", "relaxations with a learned potential, and not DFT (95 atoms): 11 s on one shared H100.", "rev-vdW-DF2 relaxation of a slab, 6 runs (84 to 95 atoms): 34 to 544 s each on 16 vCPUs (AMD EPYC, Intel Xeon).", "rev-vdW-DF2 single point on a slab, with a search for lower electronic states, 3 runs (84 to 95 atoms): 20 to 343 s each on 16 vCPUs (AMD EPYC).", "r²SCAN+rVV10 single point on a slab, with a search for lower electronic states, 2 runs (84 to 95 atoms): 112 to 285 s each on 16 vCPUs (AMD EPYC, Intel Xeon).", "optB88-vdW single point on a slab, with a search for lower electronic states, 2 runs (84 to 95 atoms): 67 to 71 s each on 16 vCPUs (AMD EPYC).", "RPBE single point on a slab, with a search for lower electronic states, 2 runs (84 to 95 atoms): 30 to 32 s each on 16 vCPUs (AMD EPYC).", "rev-vdW-DF2 force constants of an adsorbate by finite differences in the DFT code, 2 runs (95 atoms): 584 to 1,931 s each on 16 vCPUs (AMD EPYC, Intel Xeon)."]}